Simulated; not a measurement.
{"formula": "LiTlCaF6", "space_group": "P4_2nm", "property": "effective masses", "method": {"name": "r²SCAN without spin–orbit coupling or phonons, as the bare bands' conductivity masses, averaged over each edge's carriers at 300 K", "program": "The DFT code and BoltzTraP2 26.3.1", "known_error": "We have no test on bands as narrow as its holes', whose masses depend strongly on the functional, and whose real carriers often hop as small polarons, while in our tests the electrons' masses of 12 semiconductors were 8% off HSE06's."}, "notes": ["A carrier's mass is the harmonic mean over directions.", "The distance to the next band is the least at one k-point, among the states within 0.1 eV of the edge.", "Spin–orbit coupling on its heavy atoms can change the masses markedly.", "Values are capped at 50 mₑ. A heavier mass is only rough, and the interpolation's noise can make it far too light.", "The remaining notes are on the crystal's structure and ground state.", "The gap of a halide in r²SCAN is typically 25 to 35% too narrow, by our tests."], "structure": {"cell": {"a": 5, "c": 10.115}, "sites": [["Li", "2a", 0, 0, 0], ["Tl", "2a", 0, 0, 0.3339], ["Ca", "2a", 0, 0, 0.667], ["F", "4c", 0.1853, 0.1853, 0.1619], ["F", "4c", 0.1937, 0.1937, 0.8427], ["F", "4c", 0.2055, 0.2055, 0.4946]], "relaxed_in": "r²SCAN", "starting_structure": "a calculated one from the Alexandria database"}, "values": {"electron_mass_mₑ": 0.89, "electron_masses_by_direction_mₑ": {"in the ab plane": 0.89, "along c": 0.9}, "electron_density_of_states_mass_mₑ": 0.87, "effective_density_of_conduction_states_at_300_K_per_cm3": 2e+19, "conduction_bottom_at": "Γ", "distance_to_the_next_conduction_band_eV": 0.52, "hole_mass_mₑ": 4.1, "hole_masses_by_direction_mₑ": {"in the ab plane": 2.8, "along c": "over 50"}, "hole_density_of_states_mass_mₑ": 18, "effective_density_of_valence_states_at_300_K_per_cm3": 1.8e+21, "valence_top_at": "R", "distance_to_the_next_valence_band_eV": 0.0}, "ground_state": {"method": "r²SCAN", "program": "dft", "energy_above_hull_meV_per_atom": 65, "magnetic_order": "none"}, "notes_on_the_results": {"notes": ["Holes, whose edge lies at R: 2.76 mₑ in the ab plane and 160 along c, with a harmonic mean of 4.10. Their density-of-states mass, with all bands and valleys, is 17.5 mₑ. Two bands meet at the edge, to within 5 meV."]}, "run_times": {"this_property": ["r²SCAN single point with band energies, 3 runs (18 atoms, 75 k-points): from 11 s (bands at 1 k-point) to 17 s (bands at 30 k-points) on 4 vCPUs (Intel Xeon), summing to 44 s.", "r²SCAN single point with band energies, 4 runs (18 atoms, 75 k-points): from 15 s (bands at 250 k-points) to 38 s (bands at 320 k-points) on 16 vCPUs (Intel Xeon), summing to 95 s.", "BoltzTraP2, band interpolation and Boltzmann transport (18 atoms, 10 bands, 422 irreducible k-points): 11 s on 4 vCPUs (Intel Xeon).", "Together these used 29 vCPU-minutes."]}}